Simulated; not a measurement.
{"film": "amorphous In–Ga–Zn oxide (In:Ga:Zn = 4:2:3)", "defect": "one added H", "method": "Plane-wave PAW DFT in VASP 6.6.1, with the potentials In_d, Ga_d_GW, Zn, O and H, at 450 eV, in a periodic amorphous cell of about 72 metal atoms, made self-consistent at the one k-point (¼, ¼, ¼). Each run begins with a rough one in PBEsol, which in a charged cell gives a BRMIX warning, as it starts from neutral atoms. Every run is a single point at a structure that r²SCAN relaxed in our DFT code, in a cell that a learned potential had quenched. A defect's structure is a minimum from a search about one site. It needn't be the lowest there, nor its charge the stable one. The cell has one defect for about 100 O, and a uniform background cancels any charge. Its O are matched to the perfect film's by the least movement, which also names any vacant site, and a distance from the defect is from the nearest of that site and its H. r²SCAN and LAK are meta-GGAs, and HSE06 is a screened hybrid. A quadrupole coupling, as NMR sees it, is C_Q = eQV_zz/h, where V_zz is the largest principal value in size of the electric field gradient at the nucleus, with the atoms at rest and no spin. η is that tensor's asymmetry, from 0 to 1, and near 1 the sign of C_Q means little. Q is 2.85783 for ²H, −25.58 for ¹⁷O, 772 for ¹¹⁵In, 107 for ⁷¹Ga and 122 for ⁶⁷Zn, in mb (Pyykkö, Mol. Phys. 116, 1328, 2018), the last good to 8%. The cores are frozen, so their polarisation is left out. The atoms described are any H, any hydroxyl's O, the nearest metal to any H on metal and, where electrons are trapped, the nearby metal or pair of metals whose spheres gain most s electrons in r²SCAN. Beside an H, those must also match the metals that hold the electrons in our DFT code. If that leaves no O or no metal, the most changed one is added, which is that within 4 Å whose 1s level the defect moves most, up or down. In, Ga and Zn count as bonded to O within 2.65, 2.35 and 2.5 Å, and to H within 2.45, 2.2 and 2.25, and H to O within 1.3.", "film's_making": "The film is modelled by 6 cubic, periodic and stoichiometric cells of 168 atoms, with no surface and no hydrogen of their own. A learned potential cooled each from a melt, at 10 K/ps from 1,900 to 700 K, at no pressure. 2 more of this film's cells were dropped for beginning to crystallise. r²SCAN relaxed the cells to zero pressure, though a cube keeps a shear stress of about 1 GPa, and aged them: it put a vacancy (neutral, and +2) or a proton at each O, or a hydride beside each metal atom, relaxed, undid that and relaxed again, and kept any form that was over 0.04 eV lower with no O–O or metal–metal bond. A wider search can still find lower ones. A sputtered or ALD film isn't made so, and its structure may differ.", "known_errors": "Against PySCF's r²SCAN with all electrons in 11 small molecules, the gradients at In, Ga and Zn were on average 10 to 12% too small with the usual potentials, and 2 to 4% with semicore ones, which free the next s and p shells. With either they were about 4% too small at O, and 3% too large at H. In four cells of amorphous InGaZnO₄, semicore potentials raised In's by 10%, Ga's by 9% and Zn's by 4%. No value here is corrected for that. In five defects' cells with the usual potentials, a cutoff of 600 eV or four k-points moved an element's in r²SCAN by under 1% on average. No larger cell was tried, and no second code has repeated a film.", "lab_check": "Against seven measured couplings of Zn, Ga and O in crystalline oxides and hydroxides, r²SCAN's median miss was 20%, which misses our bar of 15%, LAK's 20% and HSE06's 18%. r²SCAN's were 20 to 26% too small at three Ga, 43% at the one Zn, and up to 17% too large at three O. With semicore potentials, which we tried afterwards, its median miss was 18%. We found none at In or H, or in a film.", "series": "Quadrupole couplings: added H atoms in amorphous In–Ga–Zn oxide (In:Ga:Zn = 4:2:3)", "cell": {"name": "cell 2, site 73", "atoms_with_no_defect": "In32 Ga16 Zn24 O96", "side_Å": 12.93, "film's_density_g/cm³": 6.04}, "charge": "+1", "hydrogen_is": "a hydroxyl", "atoms_within_4_Å_of_the_defect_or_described_below,_by_their_numbers_in_this_cell,_xyz_in_Å": "H 168: 0.00 0.00 0.00; O 88: 0.03 -0.70 0.67; O 72: 0.06 0.82 -1.78; Ga 36: 1.54 -0.27 -1.79; Zn 64: -1.17 2.17 0.37; O 112: 2.49 0.17 -0.24; In 23: -1.93 -1.34 0.86; O 134: -2.42 0.67 0.03; Zn 50: -1.96 0.27 -1.83; In 14: 1.96 -0.70 1.74; O 160: 1.04 -2.08 -1.75; O 133: -2.02 -1.67 -1.70; O 73: 0.67 3.12 0.29; Ga 46: -0.60 -2.99 -1.32; O 93: -0.95 2.24 2.34; In 6: 2.57 2.19 0.30; Zn 69: -0.78 0.56 3.44; O 95: 1.08 0.00 3.44; O 113: 2.17 -2.70 1.39; O 122: -1.76 -1.11 3.11; O 141: -1.67 -3.40 0.21; Ga 38: -0.34 1.87 -3.31", "about_this_form": ["A wider search in r²SCAN has since found a lower form at this site and charge."], "nuclei": [{"nucleus": "²H of atom 168", "is": "a hydroxyl's H", "neighbours_(and_how_many_O_each_metal_has)": "nearest O at 0.971 and 1.96 Å; its O has In at 2.08 Å (6 O), In at 2.20 Å (5 O)", "C_Q_MHz": {"r²SCAN": 0.271, "LAK": 0.27, "HSE06": 0.273}, "η": {"r²SCAN": 0.07, "LAK": 0.07, "HSE06": 0.07}}, {"nucleus": "¹⁷O of atom 88", "is": "a hydroxyl's O", "neighbours_(and_how_many_O_each_metal_has)": "In at 2.08 Å (6 O), In at 2.20 Å (5 O); H at 0.971 Å", "from_the_defect_Å": 0.97, "in_the_perfect_film": "Ga at 2.03 Å (5 O), In at 2.07 Å (5 O), In at 2.16 Å (5 O)", "moved_from_there_Å": 0.25, "in_the_perfect_film_in_r²SCAN": {"C_Q_MHz": 4.2, "η": 0.88}, "C_Q_MHz": {"r²SCAN": 6.67, "LAK": -6.62, "HSE06": 6.84}, "η": {"r²SCAN": 0.89, "LAK": 0.97, "HSE06": 0.84}}, {"nucleus": "⁷¹Ga of atom 46", "is": "the most changed metal within 4 Å", "neighbours": "O at 1.89, 1.91, 1.93, 1.98 and 2.08 Å; nearest metal Zn at 2.85 Å", "from_the_defect_Å": 3.33, "in_the_perfect_film": "O at 1.83, 1.89, 1.91, 1.99 and 2.17 Å; nearest metal Zn at 2.86 Å", "moved_from_there_Å": 0.12, "in_the_perfect_film_in_r²SCAN": {"C_Q_MHz": 14.5, "η": 0.65}, "C_Q_MHz": {"r²SCAN": -15.2, "LAK": -15.2, "HSE06": -15.8}, "η": {"r²SCAN": 0.62, "LAK": 0.61, "HSE06": 0.61}}], "other_atoms_within_4_Å": {"columns": "the atom (and its neighbours), its distance from the defect in Å, C_Q in MHz in the perfect film in r²SCAN, the same here in r²SCAN, LAK and HSE06, and η here in r²SCAN", "rows": ["O 72 (Ga2Zn, was Ga2Zn2) 1.96 -3.03 3.76 3.48 3.94 0.79", "Ga 36 (4 O, was 5 O) 2.38 13.4 -10.5 -10.4 -11.1 0.38", "Zn 64 (4 O, was 5 O) 2.50 -13.1 17.7 18.2 18.1 0.22", "O 112 (In3Ga) 2.50 2.78 -2.96 -2.83 -3.08 0.95", "In 23 (6 O, was 5 O) 2.51 -293 -288 -286 -299 0.68", "O 134 (In2Zn2) 2.51 -1.47 -1.49 -1.37 -1.59 0.75", "Zn 50 (4 O) 2.69 27.6 25.9 26.3 26.4 0.80", "In 14 (5 O) 2.71 -158 196 194 -209 0.99", "O 160 (InGa2Zn) 2.91 -1.79 2.36 2.21 -2.44 0.94", "O 133 (In2GaZn, was InGaZn) 3.12 5.18 4.71 4.39 4.91 0.83", "O 73 (In2Zn2) 3.20 2.37 2.22 1.91 2.47 0.33", "O 93 (GaZn3) 3.37 -1.79 -1.51 -1.50 -1.58 0.44", "In 6 (5 O) 3.39 207 205 203 215 0.75", "Zn 69 (4 O) 3.57 30.0 31.4 32.0 31.5 0.13", "O 95 (InZn2) 3.61 3.92 4.24 3.92 4.45 0.64", "O 113 (In3) 3.73 5.77 5.79 5.37 6.06 0.28", "O 122 (In2GaZn) 3.74 -2.45 -2.27 -2.13 -2.30 0.90", "O 141 (InGaZn2) 3.80 2.63 2.53 2.52 2.60 0.80", "Ga 38 (4 O) 3.82 15.5 17.4 17.5 18.0 0.32"]}, "run_times": ["r²SCAN ground state, with core levels and field gradients, in VASP, 2 runs (168 to 169 atoms): 508 to 846 s each on 16 vCPUs (AMD EPYC, Intel Xeon).", "LAK ground state, with core levels and field gradients, in VASP (169 atoms): 777 s on 16 vCPUs (AMD EPYC).", "HSE06 ground state, with core levels and field gradients, in VASP (169 atoms): 3,256 s on 16 vCPUs (AMD EPYC)."]}